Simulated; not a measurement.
{"material": "amorphous Hf₀.₅Si₀.₅O₁.₂₂N₀.₅₂ on GaN", "family": "amorphous insulators on GaN and silicon carbide", "design": {"channel": "GaN", "host": "Hf", "guest": "Si", "share": 0.5, "nitrogen": 0.3}, "what": "one cell of amorphous Hf₀.₅Si₀.₅O₁.₂₂N₀.₅₂", "formula": "Hf21N22O51Si21", "method": "Quenched from the melt with the learned potential PET-MAD, which also gave the vibrations, and relaxed with its cell in r²SCAN (our DFT code). The gap with vibrations is from one snapshot, so its difference from the gap at rest is noisy. A gap is at Γ. It passes over one filled level for every 20 anions, and up to as many empty ones that are spread over fewer than ten atoms. The optical permittivity is from r²SCAN in VASP.", "check_against_measurements": {"summary": "Barriers for holes were compared with 18 photoemission values from three groups, mostly of simple oxides on GaN. A change of insulator within one group's values was 0.63 eV off, against 1.03 eV for predicting no change, but among the metal oxides alone it was hardly better than predicting no change. Barriers for electrons failed the same check (1.6 eV off, no better than no change), and oxynitrides, the interface's own dipole and the other properties are unchecked.", "properties": {"barrier for holes": {"bar": "missed, with an error in a change of 0.63 eV, where 0.5 was allowed and predicting no change gives 1.03", "least_change_taken_as_resolved": "0.65 eV"}}, "failed": {"barrier for electrons": "an error in a change of 1.63 eV, against a bar of 0.50 and 1.60 for predicting no change"}}, "known_limit": "Against 12 measured cases on GaN and SiC, ten of this method's conduction edges were within about 0.8 eV, as often high as low. MgO's was about 3 eV too low, and that of an oxide of Al and Ti 1.5 eV too high. So a change in the barrier for electrons between insulators was no better than predicting none.", "caveats": ["By our own rule, a cell is partly crystallised if its cations' strongest Bragg peak is over half a perfect crystal's. Glassy ones have 0.15 to 0.4 of it, and some lie between.", "The hybrid's gaps of these glasses can miss those of real films by about 2 eV either way. Silica's is 9.9 eV against a measured 8.9 (Afanas'ev and Stesmans, 2000), and MgO's barriers on GaN are 2.3 eV for holes and 0.1 for electrons, against a measured 1.2 and 2.8 (Supardan and colleagues, 2019)."], "quench_ps": 13.8, "partly_crystallised": false, "density_g_cm3": 6.289, "optical_permittivity_zz": 3.884, "gap_ev": {"r2scan": 3.521, "hse06": 4.45, "dielectric_dependent_pbe0": 5.272, "dielectric_dependent_pbe0_with_vibrations": 5.053}, "cations": {"Hf": {"anions_around": 6.048, "median_bond_angstrom": 2.124}, "Si": {"anions_around": 4.0, "median_bond_angstrom": 1.655}}, "largest_force_left_ev_angstrom": 0.046, "structure_from_learned_potential": {"lattice_angstrom": [[11.321, 0.0, 0.0], [0.0, 11.321, 0.0], [0.0, 0.0, 11.321]], "sites_fractional": [["N", 0.9329, 0.8542, 0.6458], ["O", 0.4529, 0.2727, 0.685], ["O", 0.1305, 0.9405, 0.5986], ["N", 0.399, 0.6136, 0.542], ["Hf", 0.4483, 0.0382, 0.973], ["Hf", 0.3099, 0.6061, 0.7056], ["Hf", 0.7563, 0.4954, 0.5332], ["Si", 0.7913, 0.1778, 0.1834], ["N", 0.3787, 0.1646, 0.3849], ["O", 0.0027, 0.1004, 0.7157], ["O", 0.6515, 0.2554, 0.8438], ["Si", 0.3912, 0.9035, 0.2475], ["O", 0.3081, 0.1574, 0.8016], ["O", 0.4667, 0.6515, 0.7709], ["Hf", 0.7355, 0.0274, 0.5368], ["Si", 0.511, 0.6757, 0.1183], ["Hf", 0.3316, 0.3186, 0.876], ["O", 0.0683, 0.2945, 0.8226], ["O", 0.8497, 0.2311, 0.3024], ["Hf", 0.6338, 0.3386, 0.0159], ["O", 0.8552, 0.0639, 0.1356], ["Hf", 0.7134, 0.0677, 0.8471], ["O", 0.8256, 0.5558, 0.1601], ["Hf", 0.0838, 0.4738, 0.8219], ["O", 0.4129, 0.878, 0.882], ["N", 0.1238, 0.2741, 0.3942], ["Hf", 0.1631, 0.6987, 0.2596], ["O", 0.7033, 0.4686, 0.3699], ["O", 0.4966, 0.4101, 0.854], ["O", 0.8675, 0.6229, 0.5717], ["N", 0.4516, 0.0284, 0.1705], ["O", 0.7786, 0.2804, 0.0847], ["O", 0.1155, 0.5934, 0.6862], ["Hf", 0.7763, 0.7555, 0.6528], ["O", 0.3168, 0.639, 0.3194], ["N", 0.8144, 0.7452, 0.3096], ["N", 0.678, 0.8998, 0.7567], ["O", 0.6503, 0.9035, 0.256], ["O", 0.7452, 0.1319, 0.6772], ["Si", 0.3579, 0.1591, 0.6648], ["Si", 0.1928, 0.333, 0.098], ["Si", 0.5669, 0.3323, 0.7473], ["O", 0.2479, 0.6287, 0.8834], ["Si", 0.6852, 0.8041, 0.3572], ["N", 0.7435, 0.8579, 0.4871], ["O", 0.8921, 0.4584, 0.7646], ["O", 0.643, 0.6292, 0.5851], ["N", 0.2303, 0.4372, 0.995], ["Si", 0.5253, 0.6927, 0.5268], ["O", 0.2475, 0.1929, 0.5791], ["Si", 0.1875, 0.3959, 0.3276], ["Hf", 0.4341, 0.2262, 0.2205], ["Si", 0.2328, 0.1733, 0.4357], ["O", 0.5933, 0.5973, 0.2043], ["N", 0.6683, 0.3937, 0.6619], ["O", 0.2639, 0.4464, 0.4402], ["O", 0.4364, 0.9295, 0.383], ["O", 0.6027, 0.7223, 0.0128], ["Si", 0.2912, 0.5744, 0.012], ["Hf", 0.5718, 0.5869, 0.8902], ["O", 0.0515, 0.3248, 0.1096], ["Si", 0.5905, 0.4785, 0.2833], ["O", 0.0042, 0.6809, 0.1695], ["Si", 0.1435, 0.9778, 0.2718], ["O", 0.1643, 0.0514, 0.3956], ["O", 0.8439, 0.9576, 0.9143], ["N", 0.0092, 0.9132, 0.2539], ["O", 0.4755, 0.4715, 0.3659], ["Si", 0.0047, 0.1659, 0.8464], ["O", 0.512, 0.8169, 0.5893], ["N", 0.2465, 0.8742, 0.2487], ["N", 0.9733, 0.5425, 0.949], ["Si", 0.6064, 0.0034, 0.1625], ["Hf", 0.2356, 0.8112, 0.9155], ["O", 0.6009, 0.0851, 0.4473], ["O", 0.2344, 0.6848, 0.0859], ["Hf", 0.4929, 0.9152, 0.727], ["O", 0.0755, 0.7453, 0.4384], ["N", 0.6255, 0.9844, 0.0135], ["O", 0.6514, 0.1358, 0.2077], ["O", 0.0777, 0.844, 0.9622], ["Hf", 0.9318, 0.8526, 0.4026], ["Hf", 0.0912, 0.7651, 0.6165], ["Si", 0.8606, 0.6938, 0.1796], ["Hf", 0.7287, 0.822, 0.9304], ["Hf", 0.9571, 0.2192, 0.4337], ["Hf", 0.9581, 0.9427, 0.0573], ["N", 0.2818, 0.327, 0.2188], ["N", 0.7672, 0.6716, 0.8281], ["N", 0.0475, 0.0825, 0.9584], ["Si", 0.3626, 0.5456, 0.4151], ["Hf", 0.8138, 0.3001, 0.7175], ["O", 0.5668, 0.3641, 0.1928], ["N", 0.1135, 0.5065, 0.2608], ["Si", 0.1734, 0.089, 0.0288], ["N", 0.9198, 0.0474, 0.496], ["N", 0.7135, 0.4751, 0.9387], ["O", 0.2399, 0.7815, 0.7303], ["O", 0.5317, 0.0708, 0.8194], ["N", 0.4397, 0.5771, 0.0293], ["Hf", 0.9869, 0.4929, 0.1265], ["O", 0.8752, 0.3299, 0.5486], ["O", 0.4536, 0.7914, 0.1763], ["O", 0.2695, 0.989, 0.9923], ["O", 0.2382, 0.2188, 0.0129], ["Si", 0.0, 0.992, 0.6215], ["O", 0.8355, 0.7925, 0.0741], ["O", 0.2694, 0.4349, 0.7596], ["Si", 0.459, 0.0522, 0.4564], ["Si", 0.8371, 0.5416, 0.8789], ["O", 0.5728, 0.72, 0.3917], ["O", 0.8627, 0.1965, 0.8615], ["O", 0.1511, 0.0818, 0.1694], ["O", 0.4672, 0.2298, 0.0174], ["N", 0.4267, 0.0416, 0.605]]}, "structure_after_r2scan": {"lattice_angstrom": [[11.312, -0.106, 0.11], [-0.106, 11.312, 0.124], [0.11, 0.124, 11.274]], "sites_fractional": [["N", 0.9378, 0.8472, 0.6437], ["O", 0.4518, 0.271, 0.6889], ["O", 0.1318, 0.9492, 0.6071], ["N", 0.3981, 0.6163, 0.5393], ["Hf", 0.4469, 0.0392, 0.9705], ["Hf", 0.3131, 0.6131, 0.7062], ["Hf", 0.7563, 0.493, 0.5249], ["Si", 0.7916, 0.1787, 0.1846], ["N", 0.3806, 0.1606, 0.3854], ["O", 0.9982, 0.0968, 0.7234], ["O", 0.649, 0.2561, 0.8447], ["Si", 0.3904, 0.9008, 0.2473], ["O", 0.3054, 0.1551, 0.8048], ["O", 0.4721, 0.663, 0.7694], ["Hf", 0.7238, 0.014, 0.5574], ["Si", 0.5089, 0.6765, 0.1168], ["Hf", 0.3293, 0.3204, 0.871], ["O", 0.07, 0.2956, 0.8224], ["O", 0.8486, 0.2233, 0.3063], ["Hf", 0.639, 0.3334, 0.0188], ["O", 0.8477, 0.0633, 0.1336], ["Hf", 0.7134, 0.0695, 0.8456], ["O", 0.8243, 0.5537, 0.1611], ["Hf", 0.0844, 0.4765, 0.8221], ["O", 0.4126, 0.875, 0.8915], ["N", 0.1229, 0.2661, 0.3972], ["Hf", 0.1621, 0.695, 0.2625], ["O", 0.7024, 0.464, 0.3637], ["O", 0.4949, 0.4142, 0.8492], ["O", 0.8682, 0.6196, 0.5661], ["N", 0.4515, 0.0265, 0.1691], ["O", 0.7863, 0.2882, 0.09], ["O", 0.1203, 0.6013, 0.6867], ["Hf", 0.7793, 0.7471, 0.6466], ["O", 0.3162, 0.6352, 0.3171], ["N", 0.8166, 0.7466, 0.3073], ["N", 0.6823, 0.9067, 0.7422], ["O", 0.6539, 0.9078, 0.2536], ["O", 0.7489, 0.1413, 0.6754], ["Si", 0.3565, 0.1547, 0.6672], ["Si", 0.1911, 0.333, 0.0997], ["Si", 0.5665, 0.3332, 0.7479], ["O", 0.2476, 0.6308, 0.8826], ["Si", 0.6888, 0.8068, 0.3541], ["N", 0.749, 0.8541, 0.4841], ["O", 0.8966, 0.4624, 0.7666], ["O", 0.6425, 0.6264, 0.5776], ["N", 0.2278, 0.4386, 0.9937], ["Si", 0.5271, 0.6948, 0.5226], ["O", 0.2487, 0.1902, 0.5806], ["Si", 0.1865, 0.3918, 0.3299], ["Hf", 0.4308, 0.2246, 0.2174], ["Si", 0.2332, 0.1676, 0.4377], ["O", 0.5911, 0.5977, 0.2019], ["N", 0.6698, 0.3958, 0.6608], ["O", 0.262, 0.4423, 0.4419], ["O", 0.4306, 0.925, 0.3841], ["O", 0.6025, 0.7237, 0.0092], ["Si", 0.2896, 0.5755, 0.0114], ["Hf", 0.5722, 0.5875, 0.8881], ["O", 0.0497, 0.3239, 0.1147], ["Si", 0.5886, 0.4772, 0.2812], ["O", 0.0048, 0.6791, 0.1715], ["Si", 0.1462, 0.9773, 0.2712], ["O", 0.1681, 0.0434, 0.3977], ["O", 0.8448, 0.9596, 0.911], ["N", 0.008, 0.9201, 0.2515], ["O", 0.4754, 0.4703, 0.3691], ["Si", 0.0021, 0.1676, 0.8502], ["O", 0.5189, 0.8193, 0.5848], ["N", 0.245, 0.8712, 0.2457], ["N", 0.9737, 0.5443, 0.9508], ["Si", 0.6064, 0.0056, 0.1592], ["Hf", 0.2331, 0.8124, 0.9205], ["O", 0.6006, 0.0719, 0.4545], ["O", 0.2328, 0.6859, 0.0841], ["Hf", 0.4883, 0.9061, 0.7287], ["O", 0.0805, 0.7526, 0.4363], ["N", 0.6264, 0.989, 0.0095], ["O", 0.6478, 0.1406, 0.2026], ["O", 0.0746, 0.8466, 0.9626], ["Hf", 0.9328, 0.8553, 0.4038], ["Hf", 0.1006, 0.7721, 0.6149], ["Si", 0.8612, 0.6916, 0.1792], ["Hf", 0.7325, 0.8214, 0.9261], ["Hf", 0.953, 0.2161, 0.4389], ["Hf", 0.954, 0.9437, 0.0585], ["N", 0.2807, 0.3267, 0.219], ["N", 0.7667, 0.6716, 0.8267], ["N", 0.0454, 0.0869, 0.9656], ["Si", 0.3618, 0.5435, 0.4157], ["Hf", 0.8147, 0.3056, 0.7184], ["O", 0.5638, 0.3643, 0.1919], ["N", 0.1112, 0.503, 0.2642], ["Si", 0.174, 0.0914, 0.0297], ["N", 0.9159, 0.0448, 0.5054], ["N", 0.7121, 0.4739, 0.9372], ["O", 0.2505, 0.7889, 0.7292], ["O", 0.531, 0.0648, 0.8142], ["N", 0.4374, 0.5797, 0.0281], ["Hf", 0.9848, 0.4907, 0.1291], ["O", 0.8764, 0.336, 0.547], ["O", 0.4548, 0.7911, 0.1764], ["O", 0.2661, 0.9913, 0.9905], ["O", 0.2369, 0.2228, 0.0113], ["Si", 0.9975, 0.9915, 0.6269], ["O", 0.8352, 0.7882, 0.0696], ["O", 0.2698, 0.4397, 0.7571], ["Si", 0.4562, 0.0459, 0.4582], ["Si", 0.8388, 0.5431, 0.88], ["O", 0.573, 0.7234, 0.3862], ["O", 0.8606, 0.2003, 0.8649], ["O", 0.1641, 0.0861, 0.1727], ["O", 0.4669, 0.2296, 0.0167], ["N", 0.4214, 0.0358, 0.6087]]}, "run_times": ["r²SCAN and HSE06 on the channel's crystal in our DFT code (4 atoms): 11 s on 16 vCPUs (Intel Xeon).", "melt, quench and vibrations of the glass with PET-MAD, 6 runs (115 atoms): 854 to 1,051 s each on 4 vCPUs (Intel Xeon).", "r²SCAN relaxation of the glass in our DFT code, 6 runs (115 atoms): 236 to 653 s each on 16 vCPUs (AMD EPYC, Intel Xeon).", "levels of the glass in our DFT code, once with HSE06 and twice with dielectric-dependent PBE0, 6 runs (115 atoms): 371 to 862 s each on 16 vCPUs (AMD EPYC, Intel Xeon).", "melt and quench of the insulator on the channel with PET-MAD, 10 runs (291 atoms): 964 to 4,633 s each on 16 vCPUs (AMD EPYC, Intel Xeon).", "r²SCAN relaxation of the stack in our DFT code, 10 runs (381 atoms): 353 to 936 s each on 16 vCPUs (AMD EPYC, Intel Xeon)."]}